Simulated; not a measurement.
{"formula": "Y3Ga8Al3", "space_group": "Immm", "property": "optical response and colour of a metal", "method": {"name": "r²SCAN", "program": "dft", "known_error": "In our tests on 21 metals, its reflectance near 633 nm missed the measured one by 4 percentage points in the median, but by 19 to 28 in copper, TiN and AuAl₂, and in an earlier test by 38 in VN."}, "notes": ["The spectrum is that of independent particles, without local fields or spin–orbit coupling. The free electrons' damping isn't calculated, but taken as 0.1 eV. The transitions between bands are smeared by 0.1 eV, and their lifetimes, which would smooth peaks and dips, are left out.", "A reflectance is a flat surface's at normal incidence, and the colour is that of its mirror reflection in daylight. They and ε are means over polarisations. The film is free-standing and has that mean ε, and the sunlight is AM1.5G. The sphere is far smaller than the wavelength, and a value for a range is a mean over photon energy.", "The lowest plasmon is taken as the first energy at which ε₁ rises through zero with an ε₂ under 2, or under 5 if that zero is sharp. The strongest peak of energy loss can lie far higher. Over 8 eV ε₁ often grazes zero, so the plasmon can be many eV wide, and another zero could have counted. Its energy hasn't been tested against measurement."], "structure": {"cell": {"a": 4.17, "b": 9.7, "c": 12.932}, "sites": [["Y", "2a", 0, 0, 0], ["Y", "4i", 0, 0, 0.3164], ["Ga", "8l", 0, 0.2777, 0.1369], ["Ga", "8l", 0, 0.371, 0.3339], ["Al", "2d", 0.5, 0, 0.5], ["Al", "4h", 0, 0.2159, 0.5]], "relaxed_in": "r²SCAN", "starting_structure": "a calculated one from the Alexandria database"}, "values": {"unscreened_plasma_energy_of_free_electrons_eV": 4.31, "least_unscreened_plasma_energy_over_polarisations_eV": 3.61, "polarisation_of_plasmon_and_onset": "along c", "lowest_plasmon_eV": 14.42, "interband_onset_eV": null, "reflectance_percent": {"450 nm": 65, "550 nm": 64, "633 nm": 67, "650 nm": 67}, "permittivity_at_633_nm": {"ε1": -10, "ε2": 31}, "interband_ε2": {"0.5 eV": 110, "0.75 eV": 77, "1 eV": 63, "1.25 eV": 50, "1.5 eV": 41, "2 eV": 30, "3 eV": 19, "5 eV": 6.9}, "plasmonic_quality_−ε1/ε2_at_633_nm": 0.33, "colour_CIELAB": {"L*": 85, "a*": 1, "b*": 0, "C*": 1}, "sunlight_absorbed_by_an_opaque_piece_percent": 31, "daylight_through_a_10_nm_film_percent": 14, "width_of_hyperbolic_range_eV": 0.0, "absorption_of_a_small_sphere_in_water_um2_per_um3": {"400 to 700 nm": 9.9, "700 to 1350 nm": 3.1}, "mean_interband_ε2_from_800_to_2500_nm": 65}, "ground_state": {"method": "r²SCAN", "program": "dft", "energy_above_hull_meV_per_atom": 29, "magnetic_order": "none"}, "notes_on_the_results": {"notes": ["The free electrons' plasma energy is 4.31 eV (3.6 along a, 4.3 along b and 4.9 along c). The plasmon is given for light polarised along c, where the crystal conducts best. With the transitions between bands, the lowest plasmon lies at 14.42 eV, where that polarisation's ε₁ rises through zero and ε₂, with the free electrons' part, is 0.14.", "For light polarised along c, the ε₂ of the transitions between bands is already over 1 at 0.3 eV, the lowest energy that is looked at, so no onset is given. A clear window, in which it stays under 1 just above the plasmon, is looked for only where the plasmon lies under 5 eV.", "At 633 nm, depending on the polarisation, it reflects 64% along a, 68% along b and 69% along c, a contrast of 4 points by the unrounded values.", "The absorption of a small sphere of it in water has no strong, clear peak between 0.5 and 5 eV, but rises to 60 μm² per μm³ by 5 eV. The sphere's plasmon needs ε₁ near −3.5 and a small ε₂."]}, "run_times": {"this_property": ["r²SCAN single point with independent-particle optics (14 atoms, 288 k-points, 144-point k-mesh for the optics, 165 bands, k·p interpolation between the k-points): 53 s on 16 vCPUs (AMD EPYC)."]}}